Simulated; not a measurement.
{"formula": "C7H10ClN", "space_group": "Pca2_1", "property": "Bader charges", "method": {"name": "r²SCAN+rVV10, with Bader's analysis of the density", "program": "our DFT code", "known_error": "In our tests on over 100 crystals, our DFT code's and VASP's mean charges of an element differed by 0.01 e in the median, and by about 0.3 e at most, in perchlorates, where our DFT code's match a calculation with all the electrons."}, "notes": ["Sites are numbered by element in the order of the structure's list, and are given only where an element's atoms differ by 0.05 e or more.", "A Bader charge is not an oxidation state: in a salt it's usually smaller, and in an alloy it also counts how the atoms share the space.", "Our own script averages the atoms' charges, and gives any maximum of the density on a bond between two like atoms of a non-metal or metalloid to those atoms.", "The remaining notes are on the crystal's structure and ground state.", "In a crystal of molecules, the gap in r²SCAN+rVV10 was typically 35 to 45% narrower than by G₀W₀ in our tests."], "structure": {"cell": {"a": 15.394, "b": 5.353, "c": 8.511}, "sites": [["C", "4a", 0.1294, 0.199, 0], ["C", "4a", 0.1648, 0.8206, 0.1671], ["C", "4a", 0.1607, 0.8661, 0.6047], ["C", "4a", 0.1919, 0.0197, 0.0737], ["C", "4a", 0.19, 0.6659, 0.6938], ["C", "4a", 0.222, 0.6444, 0.2267], ["C", "4a", 0.219, 0.0403, 0.5461], ["H", "4a", 0.0358, 0.7743, 0.1009], ["H", "4a", 0.0505, 0.9554, 0.2633], ["H", "4a", 0.0602, 0.6408, 0.2734], ["H", "4a", 0.0751, 0.2467, 0.0769], ["H", "4a", 0.1024, 0.1179, 0.8925], ["H", "4a", 0.0919, 0.8861, 0.5799], ["H", "4a", 0.1442, 0.5297, 0.7379], ["H", "4a", 0.1624, 0.372, 0.9691], ["H", "4a", 0.1971, 0.4921, 0.2976], ["H", "4a", 0.1948, 0.1945, 0.4762], ["N", "4a", 0.0724, 0.7968, 0.2038], ["Cl", "4a", 0.0239, 0.2993, 0.3859]], "relaxed_in": "r²SCAN+rVV10", "starting_structure": "a measured one from the Crystallography Open Database"}, "values": {"mean_charges_e": {"C": 0.02, "H": 0.18, "N": -1.19, "Cl": -0.75}, "charges_of_unlike_sites_e": {"C1": -0.03, "C2": 0.23, "C3": -0.04, "C4": 0.02, "C5": -0.02, "C6": -0.01, "C7": -0.03, "H1": 0.49, "H2": 0.49, "H3": 0.49, "H4": 0.03, "H5": 0.04, "H6": 0.05, "H7": 0.07, "H8": 0.04, "H9": 0.07, "H10": 0.06}, "mean_basin_volumes_Å3": {"C": 10.6, "H": 5.3, "N": 13.5, "Cl": 34.0}}, "ground_state": {"method": "r²SCAN+rVV10", "program": "our DFT code", "energy_above_hull_meV_per_atom": 123, "magnetic_order": "none"}, "run_times": {"this_property": ["Our DFT code, r²SCAN+rVV10 single point with Bader charges (76 atoms, 60 k-points): 31 s on 16 vCPUs (AMD EPYC)."]}}